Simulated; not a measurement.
{"formula": "Ba2AlTaO6", "space_group": "Fm-3m", "property": "spin–orbit splittings at the band edges", "method": {"name": "r²SCAN with spin–orbit coupling", "program": "dft", "known_error": "In our tests on 11 semiconductors with no atom heavier than tellurium, r²SCAN's split-off energies were typically 5% under the measured ones (in Carrier and Wei, arXiv:cond-mat/0403409), while its gaps are usually too narrow, and its spin splittings have had only one test against measurement (Sakano et al., arXiv:1205.3005)."}, "notes": ["The bands, and so the gap, were made self-consistent with spin–orbit coupling, with no atom moved.", "The crystal has an inversion, which with time reversal keeps every level twofold, so no band's spins are split.", "The remaining notes are on the crystal's structure and ground state.", "In a wide-gap oxide of Ti, V, Nb, Ta, Mo or W, the gap in r²SCAN is typically 0 to 15% below the measured edge of absorption, by our tests.", "With spin–orbit coupling a gap in r²SCAN is usually too narrow, so it needn't be nearer the real one than the gap without."], "values": {"r²SCAN_gap_without_the_coupling_eV": 4.14, "r²SCAN_gap_with_the_coupling_eV": 4.03, "valence_top_at": "Γ", "conduction_bottom_at": "Γ", "valence_spin_splitting_meV": 0, "valence_spin_splitting_coefficient_α_eV_Å": 0, "conduction_split_off_energy_eV": 0.34, "conduction_spin_splitting_meV": 0, "conduction_spin_splitting_coefficient_α_eV_Å": 0}, "structure": {"cell": {"a": 7.974}, "sites": [["Ba", "8c", 0.25, 0.25, 0.25], ["Al", "4a", 0, 0, 0], ["Ta", "4b", 0.5, 0.5, 0.5], ["O", "24e", 0.2479, 0, 0]], "relaxed_in": "r²SCAN", "starting_structure": "a calculated one from the Alexandria database"}, "ground_state": {"method": "r²SCAN", "program": "dft", "energy_above_hull_meV_per_atom": 0, "magnetic_order": "none"}, "notes_on_the_results": {"notes": ["Without the coupling, the valence edge at Γ is a threefold level. With it, the second pair of levels there lies under 1 meV lower than the first, and the third 18 meV lower. The closest fit to one threefold level has a split-off energy of 18 meV. That doesn't count as a value, since without the coupling another level lies only 220 meV beyond it, and may be among those pairs.", "Without the coupling, the conduction edge at Γ is a threefold level. With it, the edge there is fourfold, counting spins, and a twofold level lies 338 meV higher, which is the split-off energy."]}, "run_times": {"this_property": ["r²SCAN+SOC single point with band energies (10 atoms, 4×4×4 k-mesh, with a search for the band edges over many further k-points): 11 s on 16 vCPUs (AMD EPYC)."]}}